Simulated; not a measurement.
{"property": "formation energy and charge levels of a defect in a 2D semiconductor or insulator", "host": "monolayer WS₂ (2H)", "formula": "WS2", "defect": "Nb on a site of W beside an adatom of H", "symbol": "Nb_W–H_ad", "series": ["Atoms on a site of W, beside an adatom of H, in monolayer WS₂, with what is put in changing", "Monolayers with Nb on the site of a cation beside H as an adatom, with the host changing"], "method": "Plane-wave PAW DFT in our DFT code, on a free-standing monolayer that repeats only in its plane, with no symmetry and no vibrations. r²SCAN+rVV10 made 106 rough relaxations in a cell of 48 sites at one k-point, from different sites, remade bonds, random moves and net spins, and from the lowest neutral shapes among 120 relaxations in the learned potential PET-MAD and in another. r²SCAN+rVV10 relaxed the lowest few at each charge in the main cell of 108 sites at Γ, and HSE06, which has no dispersion here, relaxed the lowest few of those, and each charge's shape at the next. r²SCAN+rVV10 also tried HSE06's lowest. rev-vdW-DF2 relaxed only r²SCAN+rVV10's lowest, or failing that HSE06's. Each of these three functionals has its own lattice, which is held. Forces were brought under 0.025 eV/Å. The charges from −2 to +2 were tried. The screened hybrid is a single point on HSE06's structure. It is r²SCAN with a share of exact exchange that follows the sheet's calculated screening, from 7% at short range to 100% at long range. Spin–orbit coupling is only in the values that name it, which are single points with any moment along the normal. Each listed charge's lowest state in the main cell was tested by our DFT code's search for lower electronic states. A charged cell is corrected to a lone defect by our own form of the dielectric-slab correction (after Komsa and others, Phys. Rev. X 4, 031044), with r²SCAN+rVV10's static polarisabilities and the far atoms' potentials.", "lab_check_and_known_error": "This kind missed its lab check for levels, sites and ionisation energies, and passed it for the type of doping. The levels were measured by tunnelling in Mo and W dichalcogenides on substrates, while these sheets are free, and are themselves uncertain by 0.1 to 0.35 eV. With spin–orbit shifts added, HSE06's one-electron levels missed 21 measured depths by 0.30 eV on average (14% of the gap, against a mark of 10%), mostly by being shallower, and ordered 87% of clearly different pairs rightly. Its charge transition levels missed 12 by 0.29 eV (15%), the screened hybrid's by 0.27 (14%), and both ordered only 55% rightly. HSE06 had the measured type of doping in 24 of 26 cases, and the site, shape or spin in 10 of 14, some of them measured on thicker crystals, and two hosts' ionisation energies missed by 3% on average. Before doubtful measurements were set aside those were 25 of 29, 10 of 15 and, for three hosts, 6%. No formation energy was checked against a measurement. In r²SCAN+rVV10, and mostly in Mo and W dichalcogenides, a cell about twice as large moved formation energies and levels by 0.02 eV on average (under 1% of the mean energy or gap), though a shallow carrier's can move by 0.2. In that functional VASP repeated 49 formation energies to 0.02 eV on average (0.7% of their mean size), and 99 levels to under 0.01 eV (0.3% of the gap). In 59 cases from across this kind, a search with three times the starts found an HSE06 state that was over 0.1 eV lower (4% of a typical gap) at 10 of 195 charges, by up to 0.85 eV, though at none in a Mo or W dichalcogenide.", "definitions": "A defect counts as named while its guests stay near their sites and no other atom leaves its own by most of a bond. Other defects of the same atoms, such as swaps, weren't searched in full. Charge transition levels are thermodynamic, between the lowest shapes and spins found at each charge, and include the weakly screened energy of charging a sheet in vacuum. Of the band gaps, only the screened hybrid's and G₀W₀'s have that energy too, so a level just beyond another method's edge (a negative depth) can be inside a free sheet's gap. The screened hybrid's depths can be a few tenths of an eV too large, as its gap is mostly wider than G₀W₀'s and lacks spin–orbit coupling. A substrate or a dielectric would narrow the gap, and make donors and acceptors shallower. A carrier spreads over the cell if its mean weight on the outer half of the atoms is over 60% of that on all. A charge that is only such a carrier isn't counted, and a method that doesn't hold a charge has no value for its levels. A defect that is positive at mid-gap acts as a donor, and one that is negative as an acceptor, while a neutral one may still be a deep trap. There two charges are given where a level lies within 0.1 eV, and a neutral defect's spread carrier counts as given up. The screening length is 2π times the in-plane polarisability. One-electron levels are Kohn–Sham eigenvalues above that method's valence band, aligned by the far atoms with no charge correction. They're among the ten bands on either side of the last filled one, less those that spread over the cell. Without spin or spin–orbit coupling each holds two electrons. HSE06's solid reservoirs have r²SCAN+rVV10's cells, which are scaled to its own minimum unless they hold layers, chains or molecules. In a limit that is rich in one of the host's elements, the monolayer sets the other's, and no further compound is considered. A method in which the monolayer is unstable against its elements has no such limits. Heights count from the bent sheet, and nearest atoms are in Å from the defect's middle, with z along the normal. Moments are Hirshfeld's. A small v is a vacancy.", "notes": ["In HSE06 and r²SCAN+rVV10 neutral Nb_W–H_ad is metastable, since the same atoms are lower as another defect, which is described at the end. No barrier between them was calculated, and no other neutral value is of that form.", "At the charge +2, r²SCAN+rVV10 didn't hold a further hole at the defect.", "At the charge +1, HSE06 didn't hold a further hole at the defect.", "In HSE06 the level to the charge -2 lies well inside the conduction band, and isn't listed.", "In HSE06 the charge -1 is stable over less than 0.15 eV, which is within the method's error."], "host_values": {"lattice_constants_Å": {"HSE06": [3.159], "r²SCAN+rVV10": [3.17], "rev-vdW-DF2": [3.173]}, "bonds_in_HSE06_Å": {"W–S": [2.4]}, "band_gap_eV": {"HSE06": 2.36, "screened hybrid": 2.93, "r²SCAN+rVV10": 1.97, "rev-vdW-DF2": 1.86, "r²SCAN+rVV10 with spin–orbit coupling": 1.71, "G₀W₀ from r²SCAN, on HSE06's structure": 2.7}, "valence_band_from_the_vacuum_eV": {"HSE06": -6.11, "screened hybrid": -6.43, "r²SCAN+rVV10": -5.95, "rev-vdW-DF2": -5.93, "r²SCAN+rVV10 with spin–orbit coupling": -5.72}, "static_screening_length_in_r²SCAN+rVV10_Å": 37.7, "formation_energy_eV_per_formula_unit": {"HSE06": -2.74, "r²SCAN+rVV10": -2.55, "rev-vdW-DF2": -2.49}}, "formation_energy_when_neutral_eV": {"caution": "Some of these results are doubtful; see the notes after them.", "from bcc Nb, H₂ gas and bcc W": {"HSE06": -0.42, "r²SCAN+rVV10": -0.38, "rev-vdW-DF2": -0.16}, "on the two limits": "They are lower bounds, since a guest's own compounds with the host's elements may form first, which can raise them by several eV.", "W-rich, with Nb from bcc Nb and H from H₂ gas": {"HSE06": -0.42, "r²SCAN+rVV10": -0.38, "rev-vdW-DF2": -0.16}, "S-rich, with Nb from bcc Nb and H from H₂ gas": {"HSE06": -3.16, "r²SCAN+rVV10": -2.93, "rev-vdW-DF2": -2.65}, "notes_on_the_results": {"caution": ["At the charge 0 the same atoms were 0.3 eV lower as another defect, in HSE06, which isn't counted."]}}, "energy_to_part_it_into_its_two_neutral_defects_eV": {"HSE06": 1.8, "r²SCAN+rVV10": 1.62, "rev-vdW-DF2": 1.56}, "charge_with_the_Fermi_level_at_mid_gap": {"HSE06": "0", "screened hybrid": "0", "r²SCAN+rVV10": "0", "rev-vdW-DF2": "0"}, "charges_stable_within_the_gap": {"HSE06": [0, -1], "screened hybrid": [0, -1]}, "charge_transition_levels": [{"transition": "(0/-1)", "caution": "Some of these results are doubtful; see the notes after them.", "from_the_vacuum_eV": {"HSE06": -3.76, "screened hybrid": -3.83, "r²SCAN+rVV10": -3.85, "rev-vdW-DF2": -3.93, "r²SCAN+rVV10 with spin–orbit coupling": -3.86}, "above_the_valence_band_eV": {"HSE06": 2.36, "screened hybrid": 2.6, "r²SCAN+rVV10": 2.1, "rev-vdW-DF2": 2.0, "r²SCAN+rVV10 with spin–orbit coupling": 1.87}, "below_the_conduction_band_eV": {"HSE06": 0.01, "screened hybrid": 0.33, "r²SCAN+rVV10": -0.13, "rev-vdW-DF2": -0.13, "r²SCAN+rVV10 with spin–orbit coupling": -0.16}, "notes_on_the_results": {"caution": ["At the charge 0 the same atoms were 0.3 eV lower as another defect, in HSE06, which isn't counted."]}}], "agreement_of_the_methods": "HSE06, r²SCAN+rVV10 and rev-vdW-DF2 agree on the sign of the formation energy from the elements, and span 0.26 eV, or 62% of the largest. HSE06, screened hybrid, r²SCAN+rVV10 and rev-vdW-DF2 agree on its charge at mid-gap. From the vacuum, the 4 functionals' (0/-1) levels span 0.17 eV, or 7% of HSE06's gap.", "states": [{"charge": 0, "method": "HSE06", "net_spin_μB": 0, "structure": "One Nb lies 0.06 Å sideways from a site of W, with 6 S at 2.43 (×3) and 2.44 (×3) Å and 6 W at 3.13 (×2), 3.18 (×2) and 3.26 (×2) Å. One H lies 1.25 Å beyond the sheet's outer plane of atoms, in line with a site of S along the normal, with 1 S at 1.35 Å. The Nb and the H are 3.53 Å apart.", "Bader_charges_e": ["Nb +1.65", "H +0.08"], "one_electron_levels_in_the_gap_eV": {"HSE06": [], "r²SCAN+rVV10 with spin–orbit coupling": []}, "nearest_atoms": ["Nb 0.93 0.54 0.02", "H -0.93 -0.54 2.82", "S -0.74 -0.42 1.49", "S -0.73 -0.42 -1.52", "S 0.88 2.38 -1.57", "S 2.50 -0.42 -1.57", "S 0.88 2.40 1.59", "S 2.52 -0.43 1.59", "W 2.46 3.27 0.01", "W 4.06 0.50 0.01", "W 2.47 -2.24 0.01", "W -0.71 3.26 0.01", "W -2.34 0.53 0.01", "W -0.71 -2.29 0.01", "S -2.30 -3.16 1.57", "S -3.89 -0.41 1.57", "S 0.89 -3.16 1.57", "S -2.29 2.35 1.57"], "next_states_found": [{"higher_by_eV": {"HSE06": 0.15}, "net_spin_μB": 0, "structure": "One Nb lies on a site of W, with 1 H at 1.98 Å, 6 S at 2.43 (×3), 2.46 (×2) and 2.62 Å and 6 W at 3.18 (×5) and 3.19 Å. One H lies 1.89 Å along the normal and 0.59 Å sideways from a site of W, with 1 S at 1.44 Å and 1 Nb at 1.98 Å. The Nb and the H are 1.98 Å apart."}]}, {"charge": -1, "method": "HSE06", "net_spin_μB": 1, "structure": "One Nb lies on a site of W, with 6 S at 2.44 (×4), 2.45 and 2.49 Å and 6 W at 3.17 (×5) and 3.22 Å. One H lies 1.13 Å beyond the sheet's outer plane of atoms, leaning from its nearest atom, with 1 S at 1.39 Å. The Nb and the H are 3.14 Å apart.", "largest_moments_μB": ["W 0.55", "S 0.13", "H 0.10"], "Bader_charges_e": ["Nb +1.65", "H +0.00"], "one_electron_levels_in_the_gap_eV": {"HSE06": ["0.01: up, filled, 47% on W, 42% on S, 10% on Nb", "0.94: up, filled, 50% on W, 37% on S, 11% on H", "0.05: down, filled, 48% on W, 42% on S, 10% on Nb", "2.27: down, empty, 49% on W, 38% on S, 10% on H"], "r²SCAN+rVV10 with spin–orbit coupling": ["0.80: filled", "1.59: empty"]}, "charge_correction_eV": 0.77, "nearest_atoms": ["Nb 0.32 0.77 0.06", "H -0.32 -0.77 2.72", "S -1.19 -0.23 1.78", "S -1.28 -0.16 -1.52", "S 0.32 2.62 -1.54", "S 1.92 -0.15 -1.54", "S 0.31 2.66 1.60", "S 1.96 -0.16 1.61", "S 0.34 -2.90 1.58", "W -1.26 -1.97 0.06", "W -1.27 3.52 0.01", "W 1.90 3.53 0.02", "W 3.49 0.77 0.02", "W 1.91 -1.98 0.03", "W -2.90 0.80 -0.08", "S -2.87 -2.89 1.59"], "next_states_found": [{"higher_by_eV": {"HSE06": 0.02}, "net_spin_μB": 1, "structure": "One Nb lies on a site of W, with 6 S at 2.44 Å and 6 W at 3.17 Å. One H lies 1.09 Å beyond the sheet's outer plane of atoms, leaning from its nearest atom, with 1 S at 1.40 Å. The Nb and the H are 3.64 Å apart."}, {"higher_by_eV": {"HSE06": 0.12}, "net_spin_μB": 1, "structure": "One Nb lies 0.06 Å along the normal from a site of W, with 6 S at 2.42 (×3), 2.45 (×2) and 2.63 Å and 6 W at 3.16 (×4) and 3.20 (×2) Å. One H lies 1.10 Å beyond the sheet's outer plane of atoms, leaning from its nearest atom, with 1 S at 1.43 Å. The Nb and the H are 4.06 Å apart."}]}], "lowest_neutral_shapes_of_the_search": [{"method": "r²SCAN+rVV10, roughly, in the small cell", "above_the_lowest_eV": 0.0, "net_spin_μB": 0, "structure": "One Nb lies 0.06 Å sideways from a site of W, with 6 S at 2.44 (×5) and 2.47 Å and 6 W at 3.14 (×2), 3.18 (×2) and 3.27 (×2) Å. One H lies 1.26 Å beyond the sheet's outer plane of atoms, in line with a site of S along the normal, with 1 S at 1.35 Å. The Nb and the H are 3.55 Å apart."}, {"method": "r²SCAN+rVV10, roughly, in the small cell", "above_the_lowest_eV": 0.14, "net_spin_μB": 0, "structure": "One Nb lies on a site of W, with 1 H at 1.98 Å, 6 S at 2.44 (×3), 2.48 (×2) and 2.63 Å and 6 W at 3.19 Å. One H lies 1.89 Å along the normal and 0.59 Å sideways from a site of W, with 1 S at 1.44 Å and 1 Nb at 1.98 Å. The Nb and the H are 1.98 Å apart."}, {"method": "r²SCAN+rVV10, roughly, in the small cell", "above_the_lowest_eV": 0.4, "net_spin_μB": 0, "structure": "One Nb lies on a site of W, with 6 S at 2.45 (×5) and 2.48 Å and 6 W at 3.17 (×2), 3.19 (×2), 3.20 and 3.23 Å. One H lies 0.33 Å beyond the sheet's outer plane of atoms, with 1 S at 1.44 Å and 1 W at 1.98 Å. The Nb and the H are 3.41 Å apart."}], "the_same_neutral_atoms_as_another_defect": {"lower_by_eV": {"HSE06": 0.3, "r²SCAN+rVV10": 0.37}, "method": "HSE06", "net_spin_μB": 0, "structure": "One Nb lies on a site of W, with 1 H at 1.91 Å, 6 S at 2.42 (×2) and 2.47 (×4) Å and 6 W at 3.14 (×2), 3.18 (×2) and 3.23 (×2) Å. One H lies in the sheet's middle plane, in a hollow, with 2 W at 1.84 Å and 1 Nb at 1.91 Å. The Nb and the H are 1.92 Å apart."}, "run_times": ["r²SCAN+rVV10 single point in our DFT code (48 atoms): 13 s on 4 vCPUs (AMD EPYC).", "r²SCAN+rVV10 rough relaxations of the search, up to eight in turn, in our DFT code, 19 runs (49 atoms): 65 to 2,262 s each on 4 vCPUs (AMD EPYC, Intel Xeon).", "relaxations with a learned potential, and not DFT (49 atoms): 13 s on one shared H100.", "relaxations with the learned potential PET-MAD, and not DFT (49 atoms): 133 s on 16 vCPUs (AMD EPYC).", "r²SCAN+rVV10 single point in our DFT code, 5 runs (108 to 109 atoms): 25 to 122 s each on 16 vCPUs (AMD EPYC, Intel Xeon).", "r²SCAN+rVV10 relaxation in our DFT code, 14 runs (109 atoms): 55 to 223 s each on 16 vCPUs (AMD EPYC, Intel Xeon).", "HSE06 single point in our DFT code (108 atoms): 15 s on one H200.", "HSE06 relaxation in our DFT code, 7 runs (109 atoms): 12 to 25 s each on one H200.", "HSE06 relaxation in our DFT code, 5 runs (109 atoms): 271 to 1,294 s each on 16 vCPUs (AMD EPYC, Intel Xeon).", "r²SCAN+rVV10 search for a lower electronic state in our DFT code, 5 runs (109 atoms): 133 to 414 s each on 16 vCPUs (AMD EPYC, Intel Xeon).", "HSE06 search for a lower electronic state in our DFT code, 3 runs (109 atoms): 42 to 59 s each on one H200.", "HSE06 relaxation in our DFT code (109 atoms): 24 s on one H100.", "screened hybrid single point in our DFT code (108 atoms): 26 s on one H100.", "screened hybrid single point with a search for a lower electronic state in our DFT code, 2 runs (109 atoms): 44 to 97 s each on one H200.", "rev-vdW-DF2 single point in our DFT code (108 atoms): 22 s on 16 vCPUs (AMD EPYC).", "rev-vdW-DF2 relaxation with a search for a lower electronic state in our DFT code, 3 runs (109 atoms): 68 to 240 s each on 16 vCPUs (AMD EPYC, Intel Xeon).", "r²SCAN+rVV10 spin–orbit single point in our DFT code (108 atoms): 12 s on one H200.", "r²SCAN+rVV10 spin–orbit single point with a search for a lower electronic state in our DFT code, 2 runs (109 atoms): 21 to 29 s each on one H200.", "HSE06 search for a lower electronic state in our DFT code, 2 runs (109 atoms): 1,529 to 1,639 s each on 16 vCPUs (AMD EPYC, Intel Xeon).", "screened hybrid single point with a search for a lower electronic state in our DFT code (109 atoms): 677 s on 32 vCPUs (AMD EPYC).", "r²SCAN+rVV10 spin–orbit single point with a search for a lower electronic state in our DFT code (109 atoms): 176 s on 32 vCPUs (AMD EPYC)."]}